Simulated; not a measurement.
{"material": "amorphous SiO₂/largely crystalline HfO₂ with an oxide layer of 50% Ga and 50% Sc, at 3.6×10¹⁴ cations/cm²", "family": "thinner and thicker dipole layers between amorphous silica and largely crystalline hafnia", "design": {"dopant": "Sc", "codopant": "Ga", "share": 50, "cations": 4}, "added_cations_1e14_per_cm2": {"Ga": 1.81, "Sc": 1.81}, "method": "Learned potentials made this structure. NEP89 quenched the two films, and PET-MAD relaxed them, and then, with every mass set to 25 u, melted the middle of the stack at 5000 K, held it at 3200 K for 4.5 ps, cooled it to 1400 K in 9 ps and then to 100 K, and relaxed it. r²SCAN at 500 eV (PAW, Γ point, dipole correction) then relaxed it for up to 12 steps, towards 0.12 eV/Å. Atoms tagged 0 stayed where the potentials put them, and those tagged 2 moved as one body. The undoped stacks' and crystalline oxides' values were calculated beforehand in the DFT code, with the same PAW files. A threshold shift is the vacuum step of a blank, which is the same stack with a layer of HfO₂, less this stack's. The blank's layer has as many cations as this one. What HSE06 adds to the blank is taken from a blank with eight. No cell was tested for whether bonds still join the silica to the hafnia.", "check_against_measurements": "At this dose the method failed its check. With La, Al and Y, mean shifts from the blank were 0.165 V off, where predicting no shift gives 0.166, though the three came out in the measured order. From the stack with no layer, which wasn't the check's zero, they were 0.05 V off. The measured values were interpolated or scaled from other doses, and the other elements and quantities are unchecked at this one. No measured shift was compared for Ga. Measured with Sc alone, in other stacks: −0.05 V for a whole film of its oxide, with fixed charge taken out (Adachi et al., ECS Transactions 11(4), 157, 2007).", "limits": "There is no silicon channel, gate metal or fixed charge, and the layer was put at the interface by hand. The potentials have no explicit long-range electrostatics. PET-MAD's energies favour large dipoles more than r²SCAN's do, so it probably exaggerates differences between layers. The slab's free faces can set its gap. The melt's height is fixed by an assumed volume for each oxide, which the added thickness mostly repeats.", "note": "This is one small glass. Its step scatters from glass to glass by 0.6 to 1.2 V, depending on the layer, so only the mean of many is a prediction. A state's shares are as the DFT code divides it among the atoms, and another division would give other shares.", "zero_of_the_shifts": "The blank only adds HfO₂ to HfO₂, which should shift nothing, yet its vacuum step lies 0.21 ± 0.05 V from that of the stack with no layer, for an unknown cause. So the zero of these shifts is unsure by about that much, and those from the blank were mostly more negative than the measured ones. This layer's mean shift is negative from the blank and positive from the stack with no layer, so the calculation doesn't show which way it moves a threshold.", "threshold_shift_of_all_cells_V": {"mean": -0.055, "standard_error": 0.077, "cells": 127, "mean_from_the_stack_with_no_layer": 0.153}, "r2SCAN": {"vacuum_step_hafnia_less_silica_eV": -2.127, "slab_gap_eV": 3.809, "highest_filled_state_shares": {"O": 0.94, "Si": 0.0, "Hf": 0.06, "Sc": 0.0, "Ga": 0.0}, "lowest_empty_state_shares": {"O": 0.38, "Si": 0.0, "Hf": 0.27, "Sc": 0.35, "Ga": 0.0}, "threshold_shift_V": 1.067, "largest_force_left_eV_per_angstrom": 0.245, "dopants": {"Ga": {"effective_coordination_number": 3.8, "oxygen_bond_angstrom": 1.881, "share_of_its_oxygens_on_Si": 0.43, "share_of_its_oxygens_on_Hf": 0.57}, "Sc": {"effective_coordination_number": 4.59, "oxygen_bond_angstrom": 2.046, "share_of_its_oxygens_on_Si": 0.4, "share_of_its_oxygens_on_Hf": 0.9}}, "Si_O_Si_bridges": 38, "oxygens_on_one_Si": 20, "O_O_bonds": 0}, "structure_from_the_learned_potentials": {"cell_angstrom": [10.5, 10.5, 27.0], "elements": "O O Si O O O O Si Si O O Si O O O Si O O Si Si Si O O Si O O O Si O O Si Si O O O O O Si Si O O O Si Si O O Si O O Si O O O O O O O O O Si O Si Si O O O O Si Si O O Si Hf O O O Hf Hf O O O Hf O Hf O Hf Hf O O Hf Hf O O O O Hf O O O O Hf Hf O Hf Hf O O O O O O O O O Hf Hf Hf Hf O O O O O Hf O O Hf O O O O Hf O O O Hf Hf O O O Hf O O O O Sc O O Ga O Ga Sc O O", "tags": "1000101110101100011011011111001100111011010100010001010111100101000010001122121211112122222221222112121221121122111212221221111111121222112212211111111111", "positions_angstrom": [[8.487, 4.74, 11.006], [0.514, 7.755, 7.852], [7.578, 5.099, 5.89], [5.448, 2.96, 7.245], [4.617, 6.483, 15.265], [6.96, 9.418, 5.673], [3.58, 4.258, 16.393], [9.163, 6.23, 11.109], [2.934, 0.348, 9.382], [1.35, 4.02, 5.306], [1.669, 0.876, 10.208], [0.034, 3.964, 6.29], [9.781, 9.6, 11.542], [3.733, 0.648, 15.904], [3.249, 5.728, 5.536], [6.077, 6.374, 8.144], [7.47, 6.648, 5.317], [9.999, 6.343, 9.728], [8.257, 9.166, 11.34], [3.808, 7.034, 6.3], [7.725, 3.33, 11.312], [4.853, 8.324, 12.038], [5.039, 7.69, 5.472], [6.386, 10.151, 13.752], [1.617, 5.154, 11.591], [7.381, 0.443, 14.731], [7.772, 2.155, 10.105], [4.653, 4.108, 11.0], [6.71, 7.757, 7.577], [0.316, 5.029, 7.482], [7.887, 0.772, 9.144], [3.489, 8.982, 11.521], [4.504, 6.445, 7.674], [2.979, 3.756, 7.377], [5.877, 8.827, 14.615], [3.931, 10.026, 10.363], [9.921, 6.463, 12.528], [4.164, 3.02, 8.202], [3.308, 5.371, 15.237], [9.893, 8.228, 14.895], [4.05, 3.232, 5.054], [2.044, 6.045, 9.183], [5.555, 2.891, 5.638], [10.307, 9.706, 15.305], [9.461, 0.794, 8.484], [3.743, 1.508, 8.61], [9.966, 0.881, 6.955], [7.714, 9.959, 10.051], [0.534, 10.145, 6.642], [2.902, 4.169, 5.786], [2.411, 9.718, 8.382], [6.184, 6.302, 9.738], [6.595, 4.036, 5.126], [6.14, 3.757, 11.51], [0.008, 2.388, 6.678], [3.226, 8.653, 14.686], [2.501, 9.924, 12.5], [4.103, 5.667, 11.169], [2.504, 7.747, 11.086], [0.559, 6.25, 8.493], [9.084, 4.483, 5.725], [4.589, 8.18, 15.308], [1.488, 8.949, 7.296], [4.537, 3.896, 9.449], [8.576, 0.774, 6.145], [6.12, 1.372, 5.463], [6.996, 5.216, 7.426], [7.029, 0.372, 6.399], [2.505, 6.156, 10.746], [2.605, 8.134, 6.41], [6.599, 0.377, 8.024], [6.583, 7.89, 5.953], [0.702, 0.413, 11.855], [10.378, 6.373, 16.645], [6.55, 5.295, 21.938], [1.631, 0.047, 20.132], [2.474, 0.013, 14.536], [2.742, 8.794, 20.414], [5.192, 0.716, 13.4], [9.408, 3.545, 19.934], [0.279, 4.233, 14.117], [4.493, 2.594, 13.696], [6.982, 6.639, 16.68], [9.48, 3.335, 17.772], [4.108, 1.797, 21.903], [1.571, 7.188, 17.45], [0.156, 0.043, 21.52], [4.161, 0.047, 19.938], [9.357, 1.796, 21.894], [2.745, 1.796, 20.423], [7.992, 5.294, 20.411], [9.355, 5.299, 21.89], [6.552, 8.79, 21.939], [0.312, 1.781, 18.195], [1.299, 1.795, 21.946], [5.407, 0.041, 21.523], [4.159, 3.544, 19.939], [7.622, 8.569, 18.315], [10.488, 8.362, 18.1], [6.878, 3.542, 20.132], [6.566, 5.557, 14.754], [5.405, 7.041, 21.517], [7.286, 9.579, 12.554], [5.406, 3.542, 21.524], [7.994, 1.793, 20.416], [8.469, 5.157, 18.316], [2.96, 1.67, 18.301], [1.628, 3.544, 20.133], [6.418, 6.189, 12.982], [2.475, 9.046, 18.288], [9.406, 7.043, 19.927], [6.878, 0.043, 20.129], [2.332, 5.525, 18.328], [4.653, 8.506, 16.937], [7.693, 0.974, 16.578], [0.153, 3.544, 21.522], [8.871, 7.023, 17.73], [2.742, 5.296, 20.417], [1.298, 5.297, 21.94], [9.41, 0.048, 19.932], [8.557, 5.274, 14.75], [4.156, 7.042, 19.933], [6.551, 1.791, 21.943], [4.143, 0.064, 17.687], [8.122, 1.93, 18.323], [0.662, 3.878, 16.848], [0.561, 10.348, 18.15], [5.991, 0.501, 17.438], [2.62, 1.962, 13.953], [2.035, 6.367, 15.533], [1.24, 9.836, 16.188], [0.153, 7.044, 21.514], [0.329, 2.239, 12.198], [1.625, 7.045, 20.122], [4.108, 8.792, 21.889], [7.992, 8.793, 20.409], [10.331, 6.208, 14.446], [8.163, 2.804, 12.781], [6.876, 7.044, 20.121], [1.3, 8.791, 21.939], [2.308, 3.545, 17.701], [9.357, 8.795, 21.884], [4.107, 5.297, 21.894], [3.759, 3.073, 11.864], [3.279, 4.56, 13.878], [1.657, 3.572, 12.759], [9.404, 10.346, 16.543], [8.676, 2.721, 15.906], [5.833, 6.91, 11.418], [0.362, 0.089, 14.052], [9.099, 3.427, 14.206], [5.953, 7.501, 18.08], [5.836, 3.751, 14.68], [8.079, 7.532, 11.12]]}, "structure_after_r2SCAN": {"cell_angstrom": [10.5, 10.5, 27.0], "elements": "O O Si O O O O Si Si O O Si O O O Si O O Si Si Si O O Si O O O Si O O Si Si O O O O O Si Si O O O Si Si O O Si O O Si O O O O O O O O O Si O Si Si O O O O Si Si O O Si Hf O O O Hf Hf O O O Hf O Hf O Hf Hf O O Hf Hf O O O O Hf O O O O Hf Hf O Hf Hf O O O O O O O O O Hf Hf Hf Hf O O O O O Hf O O Hf O O O O Hf O O O Hf Hf O O O Hf O O O O Sc O O Ga O Ga Sc O O", "tags": "1000101110101100011011011111001100111011010100010001010111100101000010001122121211112122222221222112121221121122111212221221111111121222112212211111111111", "positions_angstrom": [[8.335, 4.624, 10.816], [0.514, 7.755, 7.852], [7.578, 5.099, 5.89], [5.448, 2.96, 7.245], [4.959, 6.203, 15.077], [6.96, 9.418, 5.673], [4.044, 3.965, 16.294], [9.092, 6.06, 11.021], [2.973, 0.322, 9.402], [1.35, 4.02, 5.306], [1.751, 0.833, 10.335], [0.034, 3.964, 6.29], [9.917, 9.41, 11.448], [3.977, 0.352, 15.926], [3.249, 5.728, 5.536], [6.077, 6.374, 8.144], [7.47, 6.648, 5.317], [9.956, 6.266, 9.68], [8.364, 9.046, 11.252], [3.808, 7.034, 6.3], [7.7, 3.2, 11.279], [5.002, 8.238, 11.977], [5.039, 7.69, 5.472], [6.526, 9.974, 13.696], [1.692, 5.062, 11.689], [7.438, 0.395, 14.638], [7.712, 2.044, 10.084], [4.651, 4.003, 10.972], [6.71, 7.757, 7.577], [0.316, 5.029, 7.482], [7.89, 0.704, 9.116], [3.624, 8.874, 11.466], [4.504, 6.445, 7.674], [2.979, 3.756, 7.377], [6.161, 8.607, 14.555], [4.003, 9.946, 10.307], [9.861, 6.15, 12.429], [4.164, 3.02, 8.202], [3.675, 5.088, 15.181], [10.224, 7.826, 14.845], [4.05, 3.232, 5.054], [2.008, 5.978, 9.235], [5.555, 2.891, 5.638], [10.596, 9.306, 15.28], [9.461, 0.794, 8.484], [3.743, 1.508, 8.61], [9.966, 0.881, 6.955], [7.817, 9.851, 9.979], [0.534, 10.145, 6.642], [2.902, 4.169, 5.786], [2.411, 9.718, 8.382], [6.181, 6.259, 9.724], [6.595, 4.036, 5.126], [6.07, 3.484, 11.616], [0.008, 2.388, 6.678], [3.538, 8.431, 14.572], [2.63, 9.765, 12.464], [4.136, 5.548, 11.184], [2.613, 7.65, 11.076], [0.559, 6.25, 8.493], [9.084, 4.483, 5.725], [4.877, 7.882, 15.196], [1.488, 8.949, 7.296], [4.668, 3.889, 9.408], [8.576, 0.774, 6.145], [6.12, 1.372, 5.463], [6.996, 5.216, 7.426], [7.029, 0.372, 6.399], [2.549, 6.054, 10.778], [2.605, 8.134, 6.41], [6.599, 0.377, 8.024], [6.583, 7.89, 5.953], [0.795, 0.197, 11.946], [10.676, 5.827, 16.562], [6.802, 4.768, 21.864], [1.883, -0.48, 20.058], [2.754, -0.213, 14.517], [2.994, 8.266, 20.34], [5.252, 0.419, 13.291], [9.66, 3.018, 19.859], [0.605, 3.982, 14.163], [4.74, 2.383, 13.43], [7.237, 6.152, 16.582], [9.843, 2.848, 17.654], [4.359, 1.27, 21.828], [1.834, 6.653, 17.468], [0.407, -0.484, 21.445], [4.413, -0.48, 19.864], [9.608, 1.269, 21.819], [2.997, 1.269, 20.348], [8.244, 4.767, 20.336], [9.606, 4.772, 21.815], [6.803, 8.262, 21.864], [0.44, 1.2, 18.158], [1.55, 1.268, 21.872], [5.658, -0.486, 21.449], [4.41, 3.016, 19.864], [7.874, 8.033, 18.254], [10.717, 7.867, 18.012], [7.129, 3.015, 20.057], [6.843, 5.172, 14.614], [5.657, 6.514, 21.442], [7.475, 9.492, 12.501], [5.658, 3.016, 21.45], [8.245, 1.266, 20.342], [8.762, 4.649, 18.236], [3.192, 1.16, 18.267], [1.88, 3.018, 20.058], [6.618, 5.937, 12.88], [2.749, 8.491, 18.218], [9.657, 6.516, 19.853], [7.13, -0.484, 20.054], [2.692, 5.002, 18.291], [4.96, 8.097, 16.84], [7.964, 0.564, 16.511], [0.405, 3.017, 21.447], [9.135, 6.495, 17.607], [2.994, 4.769, 20.342], [1.549, 4.77, 21.866], [9.661, -0.479, 19.857], [8.786, 4.889, 14.69], [4.408, 6.515, 19.858], [6.802, 1.264, 21.868], [4.429, -0.419, 17.626], [8.342, 1.559, 18.205], [1.157, 3.266, 16.87], [0.811, 9.834, 18.118], [6.272, 0.015, 17.389], [2.885, 1.73, 13.878], [2.503, 6.105, 15.647], [1.503, 9.524, 16.152], [0.405, 6.517, 21.439], [0.302, 1.978, 12.601], [1.876, 6.518, 20.047], [4.36, 8.265, 21.814], [8.244, 8.266, 20.334], [10.416, 5.847, 14.3], [8.269, 2.734, 12.697], [7.128, 6.516, 20.047], [1.551, 8.264, 21.864], [2.867, 3.084, 17.589], [9.609, 8.268, 21.81], [4.358, 4.77, 21.82], [3.709, 2.897, 11.682], [3.515, 4.31, 13.802], [1.887, 3.37, 12.744], [9.566, 9.837, 16.441], [9.142, 2.247, 15.761], [5.996, 6.823, 11.425], [0.589, -0.269, 14.038], [9.598, 2.812, 13.979], [6.213, 7.004, 17.987], [6.038, 3.41, 14.548], [8.087, 7.424, 11.073]]}, "run_times": ["melt and quench of 2 cells with the learned potential PET-MAD, 64 runs (154 atoms): 1,962 to 5,348 s each on 4 vCPUs (AMD EPYC, Intel Xeon).", "r²SCAN relaxation, 128 runs (154 atoms): 89 to 797 s each on 16 vCPUs (AMD EPYC, Intel Xeon).", "HSE06 single point, 4 runs (154 atoms): 390 to 873 s each on 16 vCPUs (AMD EPYC, Intel Xeon)."]}